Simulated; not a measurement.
{"material": "Al0.75Sc0.25N with O on 6.25% of the anion sites and compensating vacancies on 2.08% of the cation sites, as a (0001) film at 0% biaxial strain", "series": ["Al0.75Sc0.25N with 3 O on anion sites and 1 cation vacancy, in a cell of 48 formula units, as a film: the strain changes"], "method": "Plane-wave PAW DFT in our DFT code, with static nuclei, in a neutral periodic cell of 48 formula units, Al35Sc12N45O3. Structures were searched with the learned potential PET-MAD, which also proposed the steps, and relaxed on r²SCAN+rVV10's forces at the k-point (¼, ¼, ¼). Values in r²SCAN, PBEsol and LDA are each relaxed again in that functional, on its own lattice, and HSE06's are single points on the r²SCAN+rVV10 structures. Energies, gaps and charges are taken on four k-points that include Γ, after a search for lower electronic states, which also tries spin in the main method, and in the others if the gap is narrow. A gap is between the last filled and the first empty level there, a defect's included. The smooth cutoff is centred at 570 eV, or 510 eV in HSE06. The film is a bulk cell with no surfaces, whose plane is held at this strain from the same composition's stress-free wurtzite phase (positive is tensile). Its height is free. The cations are in one fixed quasi-random arrangement. Coordinations are Hoppe's effective ones, with their weighted bond lengths. PET-MAD tried each compensating vacancy or guest anion on each site in turn, separately in each stress-free phase. The layered structure is the wurtzite's own cell, relaxed with each column's mean buckling held at zero, so it needn't be a minimum. Two cells' levels are lined up by the mean electrostatic potential at their N atoms. There is no vibrational, surface or interface energy.", "known_errors": ["The checks against measurements give mean differences, for r²SCAN+rVV10 unless another method is named. Our marks were set beforehand. A value's is in brackets, and changes between compositions or stresses have to be within 50% of their size, with 80% going the right way.", "The lattice constant a, against AlScN and GaScN films: 0.8% off on 13 values (mark 1%); the changes are 31% off; 9 of 9 go the right way. This met our marks.", "The ratio c/a, against AlScN, AlBN, GaScN and ZnMgO films: 0.9% off on 20 values (mark 1.5%); the changes are 33% off; 12 of 12 go the right way. This met our marks.", "The HSE06 gap, against AlScN, AlBN, AlYN and ZnMgO films: 12% off on 13 values (mark 10%); the changes are 39% off; 7 of 8 go the right way. This missed our marks.", "The dopant's share past which rock salt is lower than wurtzite, against where it first appears in films: 33% off on 4 values (mark 25%). This missed our marks. It's 49% against 35 to 40% in AlScN, 37% against 58% in ZnMgO, and 19% against 30% in AlCrN.", "Other dopants weren't checked, nor the effects of vacancies or strain.", "VASP's r²SCAN+rVV10 differs by 1% on 7 energies (of 339 meV per formula unit on average).", "In undoped crystals, on 33 energies (of 350 meV per formula unit on average), the differences from the RPA are 3% for r²SCAN+rVV10, 5% for r²SCAN, 9% for PBEsol, 6% for LDA and 4% for HSE06.", "A doped cell's stress-free phases are searched twice, the second time harder. So a lower form may remain.", "Another quasi-random arrangement of the dopants changed 36 energies between phases by 5% on average, and 27 meV per formula unit at most."], "energy_over_the_wurtzite_phase_meV_per_formula_unit": {"layered hexagonal (held flat)": {"r²SCAN+rVV10": 282.9, "r²SCAN": 291.8, "PBEsol": 241.7, "LDA": 239.0, "HSE06": 283.8, "methods_agree_on_the_sign": "yes"}}, "lowest_of_these": {"r²SCAN+rVV10": "wurtzite", "r²SCAN": "wurtzite", "PBEsol": "wurtzite", "LDA": "wurtzite", "HSE06": "wurtzite"}, "changes": {"from": "Al0.75Sc0.25N with O on 6.25% of the anion sites and compensating vacancies on 2.08% of the cation sites, stress-free", "the layered hexagonal (held flat) phase's energy over the wurtzite phase's, in meV per formula unit": {"r²SCAN+rVV10": 163.5, "r²SCAN": 161.4, "PBEsol": 158.1, "LDA": 164.6, "HSE06": 163.8, "methods_agree_on_the_sign": "yes"}, "the wurtzite phase's gap, in eV": {"r²SCAN+rVV10": 0.0, "r²SCAN": 0.0, "PBEsol": -0.01, "LDA": 0.0, "HSE06": 0.0, "methods_agree_on_the_sign": "too close to tell"}, "the wurtzite phase's last filled and first empty levels, in eV": {"HSE06": [0.0, 0.0]}}, "phases": {"wurtzite": {"search": "PET-MAD relaxed 17 starts, of which 17 kept this phase, and r²SCAN+rVV10 refined 1.", "r²SCAN+rVV10": {"a_A": 3.221, "c_A": 4.999, "c_over_a": 1.552, "mean_u": 0.3931, "least_and_most_buckling_of_a_column_A": [0.07, 0.65], "volume_per_cation_site_A3": 22.46, "by_element": {"Al": {"coordination": 4.0, "bond_A": 1.895, "bader_charge_e": 2.5}, "Sc": {"coordination": 4.1, "bond_A": 2.073, "bader_charge_e": 1.9}, "N": {"coordination": 3.8, "bond_A": 1.927, "bader_charge_e": -2.34}, "O": {"coordination": 2.8, "bond_A": 1.873, "bader_charge_e": -1.59}}, "mean_stress_in_the_plane_GPa": 0.0}, "r²SCAN": {"a_A": 3.225, "c_A": 5.012}, "PBEsol": {"a_A": 3.228, "c_A": 4.994}, "LDA": {"a_A": 3.203, "c_A": 4.946}, "gap_eV": {"r²SCAN+rVV10": 3.73, "r²SCAN": 3.74, "PBEsol": 3.25, "LDA": 3.24, "HSE06": 4.62}, "lowest_sites_found": [{"what": "cation vacancy", "bonded_sites": ["N", "O", "O", "O"]}, {"what": "O", "bonded_sites": ["Al", "Al", "Al", "vacancy"], "nearest_vacancy_A": 1.9}, {"what": "O", "bonded_sites": ["Al", "Sc", "Sc", "vacancy"], "nearest_vacancy_A": 1.9}, {"what": "O", "bonded_sites": ["Al", "Sc", "Sc", "vacancy"], "nearest_vacancy_A": 1.9}]}, "layered hexagonal (held flat)": {"r²SCAN+rVV10": {"a_A": 3.221, "c_A": 4.463, "c_over_a": 1.386, "mean_u": 0.5, "least_and_most_buckling_of_a_column_A": [0.0, 0.0], "volume_per_cation_site_A3": 20.06, "by_element": {"Al": {"coordination": 3.5, "bond_A": 1.845, "bader_charge_e": 2.52}, "Sc": {"coordination": 4.4, "bond_A": 2.035, "bader_charge_e": 1.86}, "N": {"coordination": 3.6, "bond_A": 1.883, "bader_charge_e": -2.35}, "O": {"coordination": 2.4, "bond_A": 1.845, "bader_charge_e": -1.61}}, "mean_stress_in_the_plane_GPa": -26.4}, "r²SCAN": {"a_A": 3.225, "c_A": 4.481}, "PBEsol": {"a_A": 3.228, "c_A": 4.447}, "LDA": {"a_A": 3.203, "c_A": 4.394}, "gap_eV": {"r²SCAN+rVV10": 2.26, "r²SCAN": 2.29, "PBEsol": 1.83, "LDA": 1.76, "HSE06": 3.08}, "last_filled_and_first_empty_levels'_shifts_from_the_wurtzite_phase_eV": {"HSE06": [1.16, -0.39]}}}, "r²SCAN+rVV10_structure_of_the_wurtzite_phase": {"cell_A": [[9.664, 0.0, 0.0], [0.0, 11.159, 0.0], [0.0, 0.0, 9.999]], "fractional_positions": {"Al": "0.9985 0.0017 0.0015; 0.1548 0.2499 0.0017; 0.9981 0.1631 0.2517; 0.1636 0.4140 0.2548; 0.9932 0.0003 0.5024; 0.1503 0.2512 0.5027; 0.9919 0.1669 0.7527; 0.1532 0.4137 0.7494; 0.9965 0.4980 0.9985; 0.0042 0.6689 0.2522; 0.1574 0.9178 0.2555; 0.9924 0.4980 0.5055; 0.1549 0.7528 0.5071; 0.9909 0.6638 0.7484; 0.1585 0.9191 0.7486; 0.3288 0.1750 0.2619; 0.5043 0.4106 0.2682; 0.5096 0.2460 0.5021; 0.5066 0.7535 0.9950; 0.5067 0.9202 0.2563; 0.5126 0.7520 0.5069; 0.5060 0.9147 0.7470; 0.8338 0.2483 0.0011; 0.6689 0.1613 0.2579; 0.6749 0.9974 0.5043; 0.8330 0.2493 0.5043; 0.6739 0.1649 0.7495; 0.8361 0.4164 0.7548; 0.6707 0.5035 0.9982; 0.8407 0.7486 0.0003; 0.8382 0.9178 0.2541; 0.6783 0.5022 0.5077; 0.8348 0.7497 0.5016; 0.6785 0.6713 0.7539; 0.8400 0.9145 0.7489", "Sc": "0.1641 0.7482 0.9887; 0.3317 0.0038 0.0047; 0.4995 0.2634 0.0029; 0.3323 0.9944 0.4837; 0.3258 0.1656 0.7355; 0.5046 0.4186 0.7336; 0.3334 0.6690 0.2538; 0.3254 0.4915 0.4804; 0.3339 0.6682 0.7314; 0.6754 0.9984 0.9941; 0.8371 0.4130 0.2439; 0.6683 0.6691 0.2408", "N": "0.9998 0.0019 0.1927; 0.1612 0.2504 0.1930; 0.9939 0.1625 0.4422; 0.1374 0.4070 0.4414; 0.9973 0.0046 0.6920; 0.1432 0.2544 0.6906; 0.9945 0.1652 0.9441; 0.0162 0.5081 0.1850; 0.1581 0.7584 0.1957; 0.9978 0.6625 0.4448; 0.1453 0.9109 0.4435; 0.9955 0.5007 0.6957; 0.1462 0.7558 0.6996; 0.9878 0.6545 0.9360; 0.1562 0.9257 0.9377; 0.3314 0.0042 0.2247; 0.5012 0.2463 0.2130; 0.3282 0.1841 0.4554; 0.5231 0.4100 0.4619; 0.3325 0.9825 0.6951; 0.5136 0.2391 0.6910; 0.3198 0.1807 0.9443; 0.3357 0.4866 0.2536; 0.4988 0.7663 0.1824; 0.3333 0.6846 0.4702; 0.5203 0.9105 0.4444; 0.3137 0.4889 0.6934; 0.5223 0.7537 0.6941; 0.5014 0.9111 0.9348; 0.6704 0.9992 0.2032; 0.8324 0.2348 0.1908; 0.6719 0.1614 0.4482; 0.8326 0.4142 0.4514; 0.6740 0.9990 0.6984; 0.8325 0.2519 0.6952; 0.6741 0.1746 0.9376; 0.8330 0.4147 0.9508; 0.6530 0.4908 0.1853; 0.8491 0.7569 0.1901; 0.6711 0.6644 0.4488; 0.8350 0.9140 0.4452; 0.6866 0.5112 0.6966; 0.8363 0.7528 0.6915; 0.6720 0.6688 0.9496; 0.8509 0.9071 0.9378", "O": "0.1322 0.4013 0.9330; 0.5254 0.4274 0.9326; 0.3503 0.6844 0.9370"}}, "run_times": ["one phase's search with PET-MAD, and its r²SCAN+rVV10 relaxations in our DFT code, 2 runs (95 atoms): 926 to 4,198 s each on 4 vCPUs (AMD EPYC).", "one phase's r²SCAN+rVV10 relaxations in our DFT code as a clamped film, with starts and steps from PET-MAD (95 atoms): 111 s on 8 vCPUs (AMD EPYC).", "one route's r²SCAN+rVV10 relaxations and elastic bands in our DFT code, with starts and steps from PET-MAD (95 atoms): 800 s on 8 vCPUs (AMD EPYC 9755).", "r²SCAN+rVV10 single points in our DFT code, with a search for lower electronic states and Bader charges (95 atoms): 575 s on 8 vCPUs (AMD EPYC 9755).", "the phases, bands and saddle relaxed again in r²SCAN, in our DFT code, with steps from PET-MAD (95 atoms): 553 s on 8 vCPUs (AMD EPYC 9755).", "r²SCAN single points in our DFT code, with a search for lower electronic states (95 atoms): 246 s on 8 vCPUs (AMD EPYC 9755).", "the phases, bands and saddle relaxed again in PBEsol, in our DFT code, with steps from PET-MAD (95 atoms): 449 s on 8 vCPUs (AMD EPYC 9755).", "PBEsol single points in our DFT code, with a search for lower electronic states (95 atoms): 63 s on 8 vCPUs (AMD EPYC 9755).", "the phases, bands and saddle relaxed again in LDA, in our DFT code, with steps from PET-MAD (95 atoms): 444 s on 8 vCPUs (AMD EPYC 9755).", "LDA single points in our DFT code, with a search for lower electronic states (95 atoms): 57 s on 8 vCPUs (AMD EPYC 9755).", "HSE06 single points in our DFT code, with a search for lower electronic states (95 atoms): 25 s on one H100."]}